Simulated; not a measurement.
{"formula": "ZrNiSn", "space_group": "F-43m", "property": "the gap and the moments in a hybrid functional", "method": {"name": "a hybrid functional, starting from the crystal as relaxed in r²SCAN", "program": "dft", "settings": {"hybrid": "r2SCANh"}, "run_in": "r²SCANh", "as_run": ["The DFT code calculated the crystal as relaxed in r²SCAN, with no atom moved, in r²SCANh, which has 10% exact exchange at every range, with the rest of exchange and correlation from r²SCAN."], "in_general": "Bands and any moments are made self-consistent in the hybrid from the ground state's magnetic order, with atoms held and without spin–orbit coupling. The less a crystal screens, the more exact exchange it needs. In our tests against 125 nonmagnetic solids' measured gaps, HSE06 was mostly nearer where PBE0 gave under 5 eV, which averaged 0.5 too wide. PBE0 was nearer above. Beyond 6.5 eV both fell short. The DFT code gives the levels and the moments, and our own scripts find the band edges among them."}, "notes": ["The DFT code calculated the crystal as relaxed in r²SCAN, with no atom moved, in r²SCANh, which has 10% exact exchange at every range, with the rest of exchange and correlation from r²SCAN."], "values": {"band_gap_by_r²SCANh_in_eV": 0.88}, "structure": {"cell": {"a": 6.114}, "sites": [["Zr", "4a", 0, 0, 0], ["Ni", "4c", 0.25, 0.25, 0.25], ["Sn", "4b", 0.5, 0.5, 0.5]], "relaxed_in": "r²SCAN", "starting_structure": "a calculated one from the Materials Project"}, "notes_on_the_results": {"notes": ["Band gap (r²SCANh): 0.88 eV, indirect, from Γ to X. The least direct gap is 1.52 eV, at X. r²SCAN's own gap is 0.61 eV, and its least direct gap is 1.16 eV."]}, "run_times": {"this_calculation": ["r²SCANh single point (3 atoms, 7×7×7 k-mesh): 7 s on 16 vCPUs (AMD EPYC).", "r²SCANh single point with band energies (3 atoms, 7×7×7 k-mesh, bands at 2 k-points): 34 s on 16 vCPUs (AMD EPYC).", "Together these used 11 vCPU-minutes."]}}